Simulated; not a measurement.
{"formula": "Sr4AgGa", "space_group": "P4/mmm", "property": "relaxed structure and formation energy", "method": {"name": "r²SCAN", "program": "dft", "known_error": "On layered and molecular crystals in our tests, it missed measured formation enthalpies by 0.09 eV per atom on average, and without dispersion forces made volumes 4% too large. Its competing phases and elements may have used any of our builds. Put on one zero, their energies agreed within 0.13 meV per atom in nine of ten, but about one magnetic run in fifty ended in another state."}, "notes": ["A learned potential took the relaxation's first steps, and DFT finished it. No distortion of lower symmetry was looked for, except any that an order of spins or orbitals brings, so the crystal may be unstable against one.", "The hull is built from a list of measured and predicted phases of these elements, in the same method. Most of those were relaxed by a learned potential and then loosely by DFT, which in a few left the potential's cell as it was.", "In our tests the cohesive energies of 22 transition metals missed by 0.4 eV per atom on average, and a compound carries its elements' errors in proportion.", "The states at the Fermi level are averaged over about 0.1 eV.", "A label such as Sr1 counts that element's sites, in the structure's order.", "The formation energy is relative to fcc Sr (ferromagnetic in r²SCAN, unlike the real metal; the moments lower that metal by about 8 meV per Sr atom), fcc Ag and α-Ga.", "Our list of phases has no other structure of this formula, so none was compared.", "r²SCAN can give a metal moments that are too large, or that the real one lacks, and can choose the wrong order."], "caution": "Some of these results are doubtful; see the notes after them.", "structure": {"cell": {"a": 3.946, "c": 14.538}, "sites": [["Sr", "2g", 0, 0, 0.3716], ["Sr", "2h", 0.5, 0.5, 0.1305], ["Ag", "1a", 0, 0, 0], ["Ga", "1d", 0.5, 0.5, 0.5]], "relaxed_in": "r²SCAN", "before_relaxation": {"source": "a calculated one from the Alexandria database", "space_group": "P4/mmm", "cell": {"a": 4.005, "c": 14.058}, "sites": [["Sr", "2g", 0, 0, 0.3701], ["Sr", "2h", 0.5, 0.5, 0.135], ["Ag", "1a", 0, 0, 0], ["Ga", "1d", 0.5, 0.5, 0.5]]}}, "values": {"formation_energy_eV_per_atom": -0.235, "energy_above_hull_meV_per_atom": 35, "cohesive_energy_eV_per_atom": 2.38, "band_gap_eV": 0.0, "states_at_fermi_level_per_eV_per_atom": 0.54, "unenhanced_sommerfeld_coefficient_mJ_per_K2_per_mol_of_atoms": 1.26, "density_g_per_cm3": 3.87, "volume_Å3_per_atom": 37.73, "magnetic_order": "antiferromagnetic", "kind_of_order_is_decided_in_this_method": true, "net_moment_μB_per_formula_unit": 0.0, "dimensions_of_bonding": 2, "is_polar": false, "nearest_neighbours_Å": {"Sr–Ga": 3.36, "Sr–Ag": 3.37}, "neighbours": {"Sr1": "4 Ga at 3.36 Å and 5 Sr (1 at 3.73 and 4 at 3.95 Å)", "Sr2": "4 Ag at 3.37 Å and 5 Sr (1 at 3.79 and 4 at 3.95 Å)", "Ag": "8 Sr at 3.37 Å [cube]", "Ga": "8 Sr at 3.36 Å [cube]"}, "shortest_distances_of_other_pairs_Å": {"Ag–Ag": 3.95, "Ga–Ga": 3.95}, "lowest_mixture_of_other_formulas": [{"formula": "Sr5Ag2", "space_group": "C2/c", "share_of_atoms": 0.583, "formation_energy_eV_per_atom": -0.168, "structure_is_from": "Alexandria"}, {"formula": "Sr8Ga7", "space_group": "P2_13", "share_of_atoms": 0.357, "formation_energy_eV_per_atom": -0.481, "structure_is_from": "the Materials Project"}, {"formula": "Sr", "share_of_atoms": 0.059}], "energy_above_that_mixture_meV_per_atom": 35}, "notes_on_the_results": {"notes": ["The strongest bonds, judged by their lengths, form layers, and the shortest contact between those is Sr–Sr at 4.48 Å.", "The Sr–Sr contact of 4.48 Å isn't counted as a bond, but is at most 5% longer than the bonds in Sr metal, so the crystal's bonding may well be three-dimensional after all."]}, "run_times": {"relaxation_and_ground_state": ["The learned potential PET-MAD, first guess at the structure, which DFT may not use (6 atoms): 13 s on 4 vCPUs (AMD EPYC).", "r²SCAN single point, 9 runs: from 7 s (6 atoms, 243 k-points, light settings) to 74 s (12 atoms, 100 k-points, spin-polarised, light settings) on 4 vCPUs (AMD EPYC), summing to 4.6 min.", "r²SCAN single point, 2 runs (12 atoms, 128 k-points, spin-polarised, light settings): 35 to 36 s each on 16 vCPUs (AMD EPYC).", "r²SCAN relaxation, 4 runs (spin-polarised): from 24 s (6 atoms, 196 k-points, 5 steps) to 41 s (12 atoms, 98 k-points, 5 steps) on 16 vCPUs (AMD EPYC), summing to 2.1 min.", "r²SCAN single point with band energies (12 atoms, 196 k-points, bands at 77 k-points, spin-polarised): 47 s on 16 vCPUs (AMD EPYC).", "Together these used 84 vCPU-minutes."]}}